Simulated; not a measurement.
{"formula": "Ta6NbW2", "space_group": "C2/m", "property": "relaxed structure and formation energy", "method": {"name": "r²SCAN", "program": "dft", "known_error": "On alloys and other crystals with few anions or none in our tests, it missed measured formation enthalpies by 0.05 eV per atom and volumes by 1.5% on average. Its competing phases and elements may have used any of our builds. Put on one zero, their energies agreed within 0.13 meV per atom in nine of ten, but about one magnetic run in fifty ended in another state."}, "notes": ["A learned potential took the relaxation's first steps, and DFT finished it. No distortion of lower symmetry was looked for, except any that an order of spins or orbitals brings, so the crystal may be unstable against one.", "The values with spin–orbit coupling rest on a further run, with no atom moved. All the others leave it out.", "The hull is built from a list of measured and predicted phases of these elements, in the same method. Most of those were relaxed by a learned potential and then loosely by DFT, which in a few left the potential's cell as it was.", "In our tests the cohesive energies of 22 transition metals missed by 0.4 eV per atom on average, and a compound carries its elements' errors in proportion.", "The states at the Fermi level are averaged over about 0.1 eV.", "A label such as Ta1 counts that element's sites, in the structure's order.", "The formation energy is relative to bcc Ta, bcc Nb and bcc W.", "Our list of phases has no other structure of this formula, so none was compared."], "structure": {"cell": {"a": 10.354, "b": 3.256, "c": 9.856, "beta": 108.31}, "sites": [["Ta", "4i", 0.0077, 0, 0.3321], ["Ta", "4i", 0.3292, 0, 0.1147], ["Ta", "4i", 0.3303, 0, 0.4365], ["Nb", "2a", 0, 0, 0], ["W", "4i", 0.3329, 0, 0.7791]], "relaxed_in": "r²SCAN", "before_relaxation": {"source": "a calculated one from the Alexandria database", "space_group": "C2/m", "cell": {"a": 10.388, "b": 3.268, "c": 9.892, "beta": 108.1}, "sites": [["Ta", "4i", 0.0071, 0, 0.3324], ["Ta", "4i", 0.3297, 0, 0.1143], ["Ta", "4i", 0.3306, 0, 0.4372], ["Nb", "2a", 0, 0, 0], ["W", "4i", 0.3324, 0, 0.7788]]}}, "values": {"formation_energy_eV_per_atom": -0.045, "energy_above_hull_meV_per_atom": 12, "cohesive_energy_eV_per_atom": 7.83, "band_gap_eV": 0.0, "states_at_fermi_level_per_eV_per_atom": 0.97, "unenhanced_sommerfeld_coefficient_mJ_per_K2_per_mol_of_atoms": 2.28, "density_g_per_cm3": 16.28, "volume_Å3_per_atom": 17.52, "magnetic_order": "none", "formation_energy_with_spin_orbit_eV_per_atom": -0.042, "band_gap_with_spin_orbit_eV": 0.0, "states_at_fermi_level_with_spin_orbit_per_eV_per_atom": 0.99, "dimensions_of_bonding": 3, "is_polar": false, "nearest_neighbours_Å": {"Ta–W": 2.77, "Nb–W": 2.83}, "neighbours": {"Ta1": "3 W (2 at 2.78 and 1 at 3.35 Å), 10 Ta at 2.86 to 3.36 Å and 1 Nb at 3.25 Å", "Ta2": "4 W (2 at 2.77 and 2 at 3.32 Å), 7 Ta at 2.85 to 3.26 Å and 3 Nb (2 at 2.88 and 1 at 3.24 Å)", "Ta3": "3 W (2 at 2.79 and 1 at 3.37 Å) and 11 Ta at 2.87 to 3.34 Å", "Nb": "4 W at 2.83 Å, 8 Ta (4 at 2.88, 2 at 3.24 and 2 at 3.25 Å) and 2 Nb at 3.26 Å", "W": "10 Ta (6 at 2.77 to 2.79 and 4 at 3.32 to 3.37 Å), 2 Nb at 2.83 Å and 2 W at 3.26 Å"}, "lowest_mixture_of_other_formulas": [{"formula": "Ta3W", "space_group": "Immm", "share_of_atoms": 0.889, "formation_energy_eV_per_atom": -0.064, "structure_is_from": "Alexandria"}, {"formula": "Nb", "share_of_atoms": 0.111}], "energy_above_that_mixture_meV_per_atom": 12}, "notes_on_the_results": {"notes": ["The relaxed crystal is itself among the listed phases, one from Alexandria.", "No lower state came from starting with parallel or opposed spins."]}, "run_times": {"relaxation_and_ground_state": ["The learned potential PET-MAD, first guess at the structure, which DFT may not use (9 atoms): 13 s on 4 vCPUs (Intel Xeon).", "r²SCAN single point, 2 runs (9 atoms): 12 s (225 k-points, light settings) and 19 s (80 k-points, spin-polarised) on 4 vCPUs (AMD EPYC).", "r²SCAN single point, 19 runs (9 atoms): from 8 s to 18 s (both of those: 225 k-points, spin-polarised, light settings) on 16 vCPUs (AMD EPYC), summing to 3.4 min.", "r²SCAN relaxation, 2 runs (9 atoms): 8 s (240 k-points, 6 steps) and 18 s (576 k-points, 5 steps) on 16 vCPUs (AMD EPYC).", "r²SCAN single point with band energies (9 atoms, 288 k-points, bands at 420 k-points): 18 s on 16 vCPUs (AMD EPYC).", "r²SCAN single point with density of states (9 atoms, 135 k-points, 1,080-point k-mesh for the density of states): 12 s on 16 vCPUs (AMD EPYC).", "r²SCAN+SOC single point with density of states (9 atoms, 135 k-points, 1,080-point k-mesh for the density of states): 36 s on 16 vCPUs (AMD EPYC).", "Together these used 82 vCPU-minutes."]}}